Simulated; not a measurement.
{"formula": "TaV4W", "space_group": "F-43m", "property": "electric field gradients and quadrupole couplings", "method": {"name": "r²SCAN", "program": "dft", "known_error": "In our tests on 74 crystals, 83 quadrupole couplings of various elements lay typically 10% from the measured ones, and within 25% four times in five, though small ones can be far off."}, "notes": ["The gradients are for atoms at rest. Vzz is the tensor's principal value of largest size. A coupling is the size of eQVzz/h, for the isotope's tabulated quadrupole moment Q (Stone, IAEA, INDC(NDS)-0833, 2021).", "Spin–orbit coupling is left out, which can move the gradients at and beside Ta and W. In our tests it moved some heavy elements' by next to nothing, and Bi's in Bi₂Se₃ by over half."], "values": {"sites": {"Ta": {"Vzz_1e21_V_per_m2": 0.0}, "V": {"Vzz_1e21_V_per_m2": 3.2, "asymmetry": 0.0, "Vzz_axis": "along ⟨111⟩", "isotope": "51V", "quadrupole_coupling_size_MHz": 4.03, "highest_NQR_line_MHz": 0.863}, "W": {"Vzz_1e21_V_per_m2": 0.0}}}, "structure": {"cell": {"a": 7.029}, "sites": [["Ta", "4a", 0, 0, 0], ["V", "16e", 0.625, 0.625, 0.625], ["W", "4c", 0.25, 0.25, 0.25]], "relaxed_in": "r²SCAN", "starting_structure": "a calculated one from the Open Quantum Materials Database"}, "ground_state": {"method": "r²SCAN", "program": "dft", "energy_above_hull_meV_per_atom": 0, "magnetic_order": "none"}, "notes_on_the_results": {"notes": ["Among the atoms of V, Vzz lies along 4 different directions.", "By Löwdin's projections, V's d orbitals hold 4.04 electrons, and dxy + dx²−y² − (dxz + dyz)/2 − dz² is −0.21, with z along the axis of Vzz. These counts move charge from anions to cations, so they compare only between sites with like neighbours, and to about 0.03 electron. A positive imbalance makes Vzz more positive, but uneven p orbitals, which aren't counted, often outweigh it."]}, "run_times": {"this_property": ["r²SCAN single point with electric field gradients, 2 runs (6 atoms): 16 s (13×13×13 k-mesh) and 24 s (17×17×17 k-mesh) on 4 vCPUs.", "r²SCAN single point (6 atoms, 1,024 k-points): 11 s on 4 vCPUs (Intel Xeon).", "Together these used 3.4 vCPU-minutes."]}}